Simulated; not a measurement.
{"formula": "ScZr3Zn4", "space_group": "P4/mmm", "property": "plasma frequency and Fermi velocity", "method": {"name": "r²SCAN", "program": "The DFT code and BoltzTraP2 26.3.1", "known_error": "In our tests on 28 metals, its plasma frequencies missed the measured ones by 13% in the median and were mostly too high, most of all in the magnets Fe and FeSn, at 1.7 and 2.6 times the measured."}, "notes": ["BoltzTraP2 interpolated the bands from 360 irreducible k-points. The sums over the Fermi surface are at 300 K, without spin–orbit coupling. The plasma frequency is Drude's, unscreened. All electrons are taken to have one mean free path λ, which isn't calculated. Correlations that make electrons heavier are left out."], "structure": {"cell": {"a": 3.313, "c": 13.377}, "sites": [["Sc", "1a", 0, 0, 0], ["Zr", "1b", 0, 0, 0.5], ["Zr", "2g", 0, 0, 0.2501], ["Zn", "2h", 0.5, 0.5, 0.1225], ["Zn", "2h", 0.5, 0.5, 0.3752]], "relaxed_in": "r²SCAN", "starting_structure": "a calculated one from the Alexandria database"}, "values": {"plasma_frequency_eV": 2.54, "rms_fermi_velocity_1e5_m_per_s": 2.8, "resistivity_times_mean_free_path_1e-16_ohm_m2": 24.5, "lowest_plasma_frequency_eV": 2.25, "highest_plasma_frequency_eV": 2.68, "resistivity_times_mean_free_path_along_best_axis_1e-16_ohm_m2": 22.5, "resistivity_times_mean_free_path_along_worst_axis_1e-16_ohm_m2": 29.5}, "ground_state": {"method": "r²SCAN", "program": "dft", "energy_above_hull_meV_per_atom": 6, "magnetic_order": "none"}, "notes_on_the_results": {"notes": ["The plasma frequency is 2.68 eV in the ab plane and 2.25 along c, with a root mean square of 2.54. On their own k-mesh, these sums have 0.58 states per eV and atom at the Fermi level.", "The resistivity times λ is 22.5 × 10⁻¹⁶ Ω m² in the ab plane and 29.5 along c, with a harmonic mean of 24.5."]}, "run_times": {"this_property": ["r²SCAN single point with band energies, 2 runs (8 atoms, 288 k-points): 12 s (bands at 63 k-points) and 19 s (bands at 156 k-points) on 4 vCPUs (AMD EPYC).", "r²SCAN single point with band energies, 3 runs (8 atoms, 288 k-points): from 9 s (bands at 360 k-points) to 12 s (bands at 320 k-points) on 16 vCPUs (AMD EPYC), summing to 33 s.", "BoltzTraP2, band interpolation and Boltzmann transport, 3 runs (8 atoms): from 3 s (6 bands, 63 irreducible k-points) to 5 s (7 bands, 360 irreducible k-points) on 4 vCPUs (AMD EPYC), summing to 11 s.", "Together these used 12 vCPU-minutes."]}}